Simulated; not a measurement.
{"formula": "Cs3Nb2AsSe11", "space_group": "Cc", "property": "relaxed structure and ground state", "method": {"name": "LAK", "program": "VASP 6.6.1", "in_general": "The crystal is relaxed with density functional theory in VASP, a plane-wave PAW code, using LAK, a meta-GGA functional, with spin. DFT starts from a learned potential's guess (PET-MAD or PET-OMat) where that lies near the starting structure, and from the starting structure too where the guess goes far. A few collinear magnetic orders are tried wherever a moment survives, and the relaxation keeps the starting symmetry unless such an order lowers it. All this is at 0 K, for perfectly ordered crystals, without zero-point energy, spin–orbit coupling, a Hubbard U or long-range dispersion forces. VASP gives the energies, forces and stresses, and our own optimiser moves the atoms and the cell, with the stress corrected for the finite cutoff."}, "structure": {"cell": {"a": 15.683, "b": 14.176, "c": 10.448, "beta": 98.55}, "sites": [["Cs", "4a", 0, 0.067, 0], ["Cs", "4a", 0.1094, 0.4205, 0.7604], ["Cs", "4a", 0.2526, 0.0766, 0.6729], ["Nb", "4a", 0.1971, 0.2309, 0.2755], ["Nb", "4a", 0.3831, 0.2969, 0.0913], ["As", "4a", 0.4652, 0.161, 0.8346], ["Se", "4a", 0.0269, 0.1661, 0.6756], ["Se", "4a", 0.0913, 0.304, 0.084], ["Se", "4a", 0.1153, 0.3395, 0.4292], ["Se", "4a", 0.1335, 0.0886, 0.3309], ["Se", "4a", 0.2037, 0.2088, 0.0242], ["Se", "4a", 0.298, 0.4526, 0.025], ["Se", "4a", 0.3017, 0.4037, 0.2403], ["Se", "4a", 0.3211, 0.2587, 0.4722], ["Se", "4a", 0.3628, 0.1735, 0.2968], ["Se", "4a", 0.3987, 0.1115, 0.0204], ["Se", "4a", 0.3997, 0.3137, 0.8411]], "relaxed_in": "LAK", "starting_structure": "a measured one from the Crystallography Open Database", "before_relaxation": {"space_group": "Cc", "cell": {"a": 15.254, "b": 13.748, "c": 10.187, "beta": 98.37}, "sites": [["Cs", "4a", 0, 0.0683, 0], ["Cs", "4a", 0.1088, 0.4239, 0.7581], ["Cs", "4a", 0.2521, 0.0761, 0.6726], ["Nb", "4a", 0.1986, 0.2302, 0.2736], ["Nb", "4a", 0.3805, 0.2973, 0.0875], ["As", "4a", 0.4662, 0.1649, 0.8272], ["Se", "4a", 0.0277, 0.1669, 0.6697], ["Se", "4a", 0.0895, 0.3078, 0.084], ["Se", "4a", 0.1156, 0.336, 0.4323], ["Se", "4a", 0.1316, 0.0873, 0.3293], ["Se", "4a", 0.2045, 0.2109, 0.0186], ["Se", "4a", 0.2949, 0.4583, 0.0279], ["Se", "4a", 0.3017, 0.4036, 0.2461], ["Se", "4a", 0.3247, 0.2558, 0.4738], ["Se", "4a", 0.3655, 0.17, 0.2918], ["Se", "4a", 0.3957, 0.1104, 0.0126], ["Se", "4a", 0.3973, 0.3198, 0.8341]]}}, "values": {"volume_Å3_per_atom": 33.78, "density_g_per_cm3": 4.42, "formation_energy_eV_per_atom": -0.883, "band_gap_eV": 1.63, "least_direct_gap_eV": 1.72, "magnetic_order": "none"}, "measured": ["Measured at an unlisted temperature: a = 15.254 Å, b = 13.748 Å, c = 10.187 Å and β = 98.37° (Do and Kanatzidis, Journal of Alloys and Compounds 381, 41, 2004; COD 1536475). The relaxed volume is 8.7% larger. In the measured cell, the relaxed fractional coordinates put every atom within 0.11 Å of its measured place."], "notes_on_the_results": {"notes": ["Relaxed Cs₃Nb₂AsSe₁₁: space group Cc, 34 atoms in the primitive cell, 33.78 Å³ per atom, 4.42 g/cm³", "Neighbours: Cs1 has 11 Se at 3.60 to 4.44 Å and 2 Nb at 4.41 and 4.54 Å [1 more Se at 4.62 Å]. Cs2 has 10 Se at 3.66 to 4.31 Å and 1 As at 4.23 Å [1 more Se at 4.49 Å]. Cs3 has 10 Se at 3.55 to 4.36 Å and 1 As at 3.71 Å [2 more Se at 4.73 to 4.84 Å]. Nb1 has 7 Se at 2.36 to 3.00 Å [distorted NbSe₇ pentagonal bipyramid]. Nb2 has 7 Se at 2.36 to 3.06 Å [distorted NbSe₇ pentagonal bipyramid]. As has 3 Se (1 at 2.40, 1 at 2.41 and 1 at 2.44 Å) and 2 Cs at 3.71 and 4.23 Å. Se1 and Se4 have 1 Nb at 2.36 Å and 4 Cs at 3.55 to 3.89 Å. Se2 has 1 Se at 2.38 Å, 1 Nb at 2.62 Å (Se–Se–Nb 64°) and 3 Cs (1 at 3.71, 1 at 3.81 and 1 at 4.31 Å). Se3 has 1 As at 2.41 Å, 1 Nb at 2.69 Å (As–Se–Nb 106°) and 2 Cs at 3.66 and 3.83 Å. Se5 has 1 Se at 2.38 Å, 2 Nb at 2.66 and 3.06 Å and 4 Cs at 3.75 to 4.36 Å. Se6 and Se8 have 1 Se at 2.35 to 2.37 Å, 1 Nb at 2.62 to 2.64 Å (Se–Se–Nb 64 to 65°) and 2 Cs at 3.59 to 3.76 Å. Se7 has 1 Se at 2.35 Å, 2 Nb at 2.63 and 3.00 Å and 2 Cs at 3.83 and 3.94 Å. Se9 has 1 Se at 2.37 Å, 2 Nb at 2.70 and 2.82 Å and 2 Cs at 4.07 and 4.16 Å. Se10 and Se11 have 1 As at 2.40 to 2.44 Å, 1 Nb at 2.68 to 2.75 Å (As–Se–Nb 90 to 93°) and 3 Cs at 3.87 to 4.44 Å. The shortest Nb–Nb distance is 3.84 Å.", "Formation energy: −0.883 eV per atom, from bcc Cs (space group Im-3m), bcc Nb (space group Im-3m), grey As (space group R-3m) and trigonal Se (space group P3_121).", "Magnetism: no moments survive from a start with parallel spins.", "Band gap (LAK): 1.63 eV, indirect, from Γ to a point near k = (0.91, 0, −0.54). The least direct gap is 1.72 eV, at a point near k = (0.74, 0.17, −0.54). Here k is in the reciprocal axes of the conventional cell."]}, "run_times": {"this_calculation": ["The learned potential PET-MAD, first guess at the structure, which DFT may not use (34 atoms): 17 s on 4 vCPUs (AMD EPYC).", "VASP, LAK single point, 2 runs (34 atoms): 7.7 min (9 k-points, spin-polarised, light settings) and 12 min (24 k-points) on 16 vCPUs (AMD EPYC).", "The learned potential PET-OMat, finite-difference Hessian to precondition DFT's relaxation (34 atoms): 18 s on 4 vCPUs (AMD EPYC).", "VASP, LAK relaxation (34 atoms, 9 k-points, 7 steps): 26 min on 16 vCPUs (AMD EPYC).", "VASP, LAK single point with band energies (34 atoms, 12 k-points, bands at 110 k-points): 87 min on 16 vCPUs (AMD EPYC).", "Together these used 35 vCPU-hours."]}}